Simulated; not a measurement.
{"formula": "GaAl2VO6", "space_group": "R3", "property": "dielectric response", "method": {"name": "r²SCAN+U (U = 1 eV on V) finite displacements for the vibrations and the Born charges, by forces and Berry phases, and HSE06 perturbation theory for the electronic permittivity, at 0 K, in its magnetic order and averaged over that order's domains", "program": "dft", "known_error": "In our tests of this method on magnetic insulators in which HSE06 gave a value, most of them with a U, the electronic permittivity was typically 5% from the measured one (12 crystals, whose mean errors reached 10%), and the static one typically 7% (15, many measured at room temperature, whose mean errors reached 21%)."}, "notes": ["Perturbation theory here doesn't take r²SCAN with spin, so the electronic permittivity is HSE06's, on the same structure.", "The indices and the reflectance, at normal incidence, hold well below the gap and above the vibrations, and the polarisability is by Clausius and Mossotti's relation. A single permittivity is a mean over directions, and the single index and the reflectance follow from the mean electronic permittivity. The principal indices are listed lowest first, and the birefringence is their spread.", "Tensors have x along a and y in the plane of a and b, and a Born tensor is that of the atom at its site's listed position, with a row for each direction of the field. An element's sites are numbered in the structure's order.", "The listed frequencies are harmonic, at Γ and transverse, with each degenerate set given once. Stability away from Γ wasn't calculated.", "The static permittivity is for a cell that keeps its shape, so it leaves out any part from a piezoelectric strain.", "The remaining notes are on the crystal's structure and ground state.", "In our tests on oxides, the gap in r²SCAN with a U missed measured ones by 0.5 eV on average, and was about as often too wide as too narrow.", "r²SCAN+U can choose the wrong magnetic order, or give one to a crystal that really has none."], "values": {"static_permittivity": 13.3, "electronic_permittivity": 3.77, "ionic_permittivity": 9.5, "refractive_index": 1.94, "principal_refractive_indices": [1.911, 1.958, 1.958], "birefringence": 0.046, "reflectance_below_the_gap": 0.103, "electronic_polarisability_Å3_per_formula_unit": 10.5, "static_permittivity_tensor": [[12.9, 0, 0], [0, 12.9, 0], [0, 0, 14.1]], "electronic_permittivity_tensor": [[3.83, 0, 0], [0, 3.83, 0], [0, 0, 3.65]], "born_charges_e": [{"site": "Ga", "mean": 3.4, "tensor": [[3.37, 0.41, 0], [-0.41, 3.37, 0], [0, 0, 3.46]]}, {"site": "Al1", "mean": 3.0, "tensor": [[3.13, 0.31, 0], [-0.31, 3.13, 0], [0, 0, 2.73]]}, {"site": "Al2", "mean": 3.14, "tensor": [[3.11, -0.31, 0], [0.31, 3.11, 0], [0, 0, 3.2]]}, {"site": "V", "mean": 3.52, "tensor": [[3.65, -0.24, 0], [0.24, 3.65, 0], [0, 0, 3.26]]}, {"site": "O1", "mean": -2.1, "tensor": [[-2.21, 0.03, 0.09], [-0.01, -1.95, 0.4], [0.2, 0.44, -2.13]]}, {"site": "O2", "mean": -2.25, "tensor": [[-2.6, -0.23, 0.63], [-0.08, -2.07, -0.09], [0.55, -0.18, -2.09]]}], "infrared_active_frequencies_cm-1": [214, 249, 297, 328, 332, 385, 387, 400, 470, 480, 514, 523, 545, 585, 599, 655, 692, 725], "permittivity_that_each_adds": [0.24, 1.35, 1.38, 0.79, 0.15, 0.21, 1.2, 0.34, 0.07, 1.52, 0.03, 1.48, 0.52, 0.18, 0.02, 0.01, 0.01, 0.0], "other_optical_frequencies_cm-1": [], "highest_polar_longitudinal_frequency_cm-1": 815}, "structure": {"cell": {"a": 4.907, "c": 13.226}, "sites": [["Ga", "3a", 0, 0, 0], ["Al", "3a", 0, 0, 0.2067], ["Al", "3a", 0, 0, 0.71], ["V", "3a", 0, 0, 0.5021], ["O", "9b", 0.0366, 0.6849, 0.2761], ["O", "9b", 0.0447, 0.353, 0.7755]], "relaxed_in": "r²SCAN+U (U = 1 eV on V)", "starting_structure": "a calculated one from the Alexandria database"}, "ground_state": {"method": "r²SCAN+U", "program": "dft", "energy_above_hull_meV_per_atom": 38, "magnetic_order": "antiferromagnetic"}, "notes_on_the_results": {"notes": ["Of the 9.50 that the ions add to the mean permittivity, 1.52 comes from the vibration at 480 cm⁻¹ (kinetic energy 47% Al and 38% O), 1.48 from that at 523 cm⁻¹ (66% O and 32% Al) and 1.38 from that at 297 cm⁻¹ (42% V, 36% O, 13% Al and 10% Ga). The lowest vibration that adds 0.1 or more is at 214 cm⁻¹ (56% Ga, 20% V and 19% Al), and adds 0.24. The polar vibrations' mean frequency, weighted by what each adds and taken over inverse squares, is 350 cm⁻¹.", "The lowest optical vibration's kinetic energy is 56% Ga, 20% V and 19% Al, and the highest one's 98% O.", "For comparison, the crystal was relaxed again and calculated wholly in PBEsol, with a U of 2.4 eV on V. Its volume there is 0.3% larger. Its gap on the k-mesh is then 1.73 eV. That gives a mean electronic permittivity of 4.31 and a static one of 14.3, with the lowest vibration at 208 cm⁻¹. That relaxation, and any run in PBEsol with phonons or Berry phases, count in this record's times, but not in its values."]}, "run_times": {"this_property": ["r²SCAN+U finite-difference Γ-point phonons with their ground state (20 atoms, 80 k-points, spin-polarised): 21 min on 16 vCPUs (Intel Xeon).", "r²SCAN+U single point with Berry-phase polarisation, 61 runs (20 atoms, 144 k-points, spin-polarised): 32 to 79 s each on 16 vCPUs (Intel Xeon), summing to 50 min.", "HSE06 single point (20 atoms, 24 k-points, spin-polarised): 4.2 min on 16 vCPUs (Intel Xeon).", "HSE06 DFPT permittivity and Born charges with their ground state (20 atoms, 24 k-points, further k-points of its own for the field's response, spin-polarised): 6.9 min on 16 vCPUs (Intel Xeon).", "PBEsol+U single point, 4 runs (20 atoms, spin-polarised): from 12 s (32 k-points, light settings) to 28 s (60 k-points) on 4 vCPUs (AMD EPYC), summing to 74 s.", "PBEsol+U single point (20 atoms, 210 k-points, spin-polarised): 17 s on 16 vCPUs (AMD EPYC).", "PBEsol+U search for the lowest filling of the orbitals, 2 runs (20 atoms, 18 k-points, spin-polarised, light settings): 9 to 38 s each on 4 vCPUs (AMD EPYC).", "PBEsol+U relaxation (20 atoms, 60 k-points, spin-polarised, 5 steps): 19 s on 16 vCPUs (AMD EPYC).", "PBEsol+U single point with band energies, 2 runs (20 atoms, 210 k-points, spin-polarised): 22 s (bands at 33 k-points) and 46 s (bands at 196 k-points) on 16 vCPUs (AMD EPYC).", "PBEsol+U DFPT Γ-point phonons, permittivity and Born charges with their ground state (20 atoms, 80 k-points, further k-points of its own for the field's response, spin-polarised): 3.8 min on 16 vCPUs (Intel Xeon).", "Together these used 24 vCPU-hours."]}}